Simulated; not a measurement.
{"formula": "C3H7O2N", "space_group": "P-1", "property": "band gap", "method": {"name": "HSE06, without phonons or spin–orbit coupling, but for the values that name the coupling", "program": "dft", "known_error": "In our tests on crystals of molecules or rare-gas atoms, HSE06's gap was 2 to 4.6 eV narrower than our G₀W₀'s and 3.8 narrower than one measured band gap, though 0.3 above one edge of absorption."}, "notes": ["HSE06's band edges were sought on its k-mesh, at points where the ground state's bands lie at or near their edges, and where its own levels pointed to a narrower gap. So a place that symmetry doesn't fix is usually taken from those bands, and is only rough.", "Coordinates of k are in the reciprocal axes of the conventional cell."], "values": {"band_gap_eV": 7.51, "gap_type": "indirect", "valence_top_at": "near k = (−0.34, 0.06, 0.37)", "conduction_bottom_at": "near k = (−0.11, 0.02, 0.22)", "least_direct_gap_eV": 7.57, "least_direct_gap_at": "zone-boundary point k = (0, 0, 0.5)", "band_gap_with_spin_orbit_eV": 7.51}, "structure": {"cell": {"a": 4.925, "b": 7.042, "c": 7.027, "alpha": 79.57, "beta": 72.49, "gamma": 77.51}, "sites": [["C", "2i", 0.0402, 0.2712, 0.3417], ["C", "2i", 0.0755, 0.2159, 0.8589], ["C", "2i", 0.173, 0.4075, 0.7622], ["H", "2i", -0.082, 0.2315, 0.0049], ["H", "2i", -0.0228, 0.1606, 0.7647], ["H", "2i", 0.2655, 0.0134, 0.4296], ["H", "2i", 0.2744, 0.4622, 0.855], ["H", "2i", 0.2613, 0.1073, 0.8823], ["H", "2i", 0.3252, 0.3965, 0.6138], ["H", "2i", 0.4692, 0.2007, 0.3275], ["O", "2i", 0.0837, 0.4525, 0.2583], ["O", "2i", 0.2023, 0.7754, 0.5977], ["N", "2i", 0.2857, 0.1473, 0.3481]], "relaxed_in": "r²SCAN+rVV10", "starting_structure": "a measured one from the Crystallography Open Database"}, "ground_state": {"method": "r²SCAN+rVV10", "program": "dft", "energy_above_hull_meV_per_atom": 107, "band_gap_eV": 6.34, "magnetic_order": "none"}, "notes_on_the_results": {"notes": ["Spin–orbit coupling doesn't change the gap in r²SCAN on this structure, and so is taken not to change HSE06's.", "The remaining notes are on the crystal's structure and ground state.", "Its volume ends 13% smaller and its cell's c ends 9% shorter than in the measured structure from which it began. The calculation leaves out thermal and zero-point expansion.", "Another structure of this formula, a measured one (COD 4501605) in space group Pna2_1, made of separate C₃H₇O₂N molecules whose atoms are bonded differently, lies 32 meV per atom below the crystal."]}, "run_times": {"this_property": ["HSE06 single point with band energies (26 atoms, 24 k-points, bands at 7 k-points): 14 s on 16 vCPUs (AMD EPYC).", "r²SCAN single point, 2 runs (26 atoms): 6 s (60 k-points) and 9 s (192 k-points) on 16 vCPUs (AMD EPYC).", "r²SCAN single point with band energies, 2 runs (26 atoms, 60 k-points): 7 s (bands at 37 k-points) and 9 s (bands at 186 k-points) on 16 vCPUs (AMD EPYC).", "r²SCAN+SOC single point with band energies (26 atoms, 60 k-points, with a search for the band edges over many further k-points): 13 s on 16 vCPUs (AMD EPYC).", "Together these used 15 vCPU-minutes.", "Of these, the runs added for a study of the band edges with spin–orbit coupling (methods run: r²SCAN, r²SCAN+SOC) used 12 vCPU-minutes.", "A calculation may also rest on runs that weren't added for it."]}}